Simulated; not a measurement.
{"formula": "IrPt2Zn6", "space_group": "C2/m", "property": "orbital make-up of the electronic states", "method": {"name": "r²SCAN, with Löwdin's projections of the states", "program": "our DFT code", "known_error": "In our tests on 61 crystals, our DFT code and VASP agreed within 0.05 eV on a centre and 1 point on a share nine times in ten, but another choice of orbitals often changes a share by 10 to 60% of itself, and typically moves a centre by 0.1 eV, or by 0.3 for an early metal's d and 0.7 for a metal's p."}, "notes": ["Our DFT code projects the states on free atoms' orbitals, made orthogonal by Löwdin's method, and our own script averages over energy, so counts and shares are approximate.", "A shell's centre is the mean energy of the middle 80% of its filled states, over all its element's atoms, and its marks are the means around their 10% and 90% points. Its count includes its share of the bonds, so a formally empty shell has one too.", "In our tests against measurement (in arXiv:1505.05245 and arXiv:2007.11150), r²SCAN put the d states of Zn and Cd 1.6 to 3.2 eV too high.", "Energies are from the Fermi level, and states are counted down to −12 eV, or −17 for Zn 3d. A shell may have gaps between its marks, so its centre is a mean and needn't be a level. Weight in a distant band can pull a mark far out, and the centre too.", "Densities of states are of both spins, and are converged to about 5%, except beside narrow peaks and in dips. Those at the Fermi level are averaged over about 0.1 eV, so beside a steep edge they take in its tail.", "These states are calculated without spin–orbit coupling, which would split Ir 5d and Pt 5d."], "caution": "Some of these results are doubtful; see the notes after them.", "structure": {"cell": {"a": 8.055, "b": 3.959, "c": 8.089, "beta": 101.63}, "sites": [["Ir", "2a", 0, 0, 0], ["Pt", "4i", 0.3221, 0, 0.7638], ["Zn", "4i", 0.0032, 0, 0.3231], ["Zn", "4i", 0.3327, 0, 0.4383], ["Zn", "4i", 0.335, 0, 0.1]], "relaxed_in": "r²SCAN", "starting_structure": "a calculated one from the Alexandria database"}, "values": {"filled_shells": {"Ir 5d": {"electrons_per_atom": 8.6, "centre_eV": -2.35, "lower_mark_eV": -5.6, "upper_mark_eV": -0.8}, "Pt 5d": {"electrons_per_atom": 9.3, "centre_eV": -3.58, "lower_mark_eV": -6.2, "upper_mark_eV": -1.7}, "Zn 3d": {"electrons_per_atom": 10.0, "centre_eV": -7.58, "lower_mark_eV": -8.2, "upper_mark_eV": -6.8}}, "states_at_the_fermi_level_per_eV_per_atom": 0.23, "mean_states_per_eV_per_atom_in_ranges_from_the_fermi_level": {"−1.5 to 0 eV": 0.52, "−0.3 to 0 eV": 0.25, "0 to 0.3 eV": 0.23, "0 to 1.5 eV": 0.25}, "shares_at_the_fermi_level_percent": {"Ir 5d": 19, "Pt 5d": 15, "Zn 3d": 2, "the rest": 63}, "states_at_the_fermi_level_per_eV_per_atom_of_its_element": {"Ir 5d": 0.4, "Pt 5d": 0.16, "Zn 3d": 0.008}}, "ground_state": {"method": "r²SCAN", "program": "our DFT code", "energy_above_hull_meV_per_atom": 76, "magnetic_order": "none"}, "notes_on_the_results": {"notes": ["Within 1.5 eV of the Fermi level the density of states, per eV and atom and averaged over about 0.1 eV, is highest (0.91) at the lower end of that range. Within 1.5 eV of the Fermi level it is lowest (0.22) at +0.40 eV.", "The rest of the states lies in shells that aren't named, such as most elements' outer s, or in no orbital, as between the atoms. At the Fermi level it is so large that the named shells are a poor description. Most metals' empty p shells aren't projected on, so their neighbours' counts and shares take in part of that weight."]}, "run_times": {"this_property": ["Our DFT code, r²SCAN single point with density of states (9 atoms, 500 k-points, 3,249-point k-mesh for the density of states): 69 s on 16 vCPUs (Intel Xeon)."]}}